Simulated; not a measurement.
{"formula": "Ba3Sn2VO9", "space_group": "C2/m", "property": "orbital make-up of the electronic states", "method": {"name": "r²SCAN+U (U = 1 eV on V), with Löwdin's projections of the states", "program": "our DFT code", "known_error": "In our tests on eleven compounds of Cr to Ni, VASP's U, which acts on other orbitals than our DFT code's, gave the d states 1 to 9 points more of the valence edge, in one made the lowest empty state another band's, and moved the d states' centre up by up to 0.4 eV and the anion's p down by up to 0.6 in the five where those were compared, while another choice of orbitals often changes a share by 10 to 60% of itself."}, "notes": ["Our DFT code projects the states on free atoms' orbitals, made orthogonal by Löwdin's method, and our own script averages over energy, so counts and shares are approximate.", "A shell's centre is the mean energy of the middle 80% of its filled states, over all its element's atoms, and its marks are the means around their 10% and 90% points. Its count includes its share of the bonds, so a formally empty shell has one too.", "What a shell has below the lowest energy that is counted, as in the 2s bands of N, O and F, is left out, so its count can be short.", "Energies are from the valence-band top, and states are counted down to −12 eV, or −17 for Ba 5p and Sn 5s. A shell may have gaps between its marks, so its centre is a mean and needn't be a level. Weight in a distant band can pull a mark far out, and the centre too.", "The U lowers the filled states of the shell that it acts on and raises the empty ones, so these figures depend on its size.", "The shares of the highest filled and the lowest empty state are means over any states that are degenerate with them. Those within 0.3 eV can differ, since a flatter band nearby can outweigh that state.", "The rest of the states lies in shells that aren't named, such as most elements' outer s, or in no orbital, as between the atoms. Most metals' empty p shells aren't projected on, so their neighbours' counts and shares take in part of that weight.", "The empty d shell of Ba is projected on for the shares, and not for the counts.", "The d shell of Ba is wide enough to take in part of the neighbours' states, so its weight in the filled states can be too high.", "These states are calculated without spin–orbit coupling, which would split Ba 5p and Sn 5p.", "The remaining notes are on the crystal's structure and ground state.", "r²SCAN+U can choose the wrong magnetic order, or give one to a crystal that really has none.", "A U can give moments to a compound with one d electron that really has none, as it does the metal SrVO₃, and VO₂, whose ions really pair.", "With a U, an order of the d orbitals can distort a crystal far more than it really does."], "caution": "The crystal's structure or ground state is in some doubt; see the notes after the results.", "structure": {"cell": {"a": 9.933, "b": 5.789, "c": 7.057, "beta": 90.83}, "sites": [["Ba", "2a", 0, 0, 0], ["Ba", "4i", 0.3349, 0, 0.3358], ["Sn", "4i", 0.3329, 0, 0.8284], ["V", "2c", 0, 0, 0.5], ["O", "2b", 0, 0.5, 0], ["O", "4e", 0.25, 0.25, 0], ["O", "4i", 0.1541, 0, 0.6599], ["O", "8j", 0.0856, 0.2459, 0.3395]], "relaxed_in": "r²SCAN+U (U = 1 eV on V)", "starting_structure": "a calculated one from the Alexandria database"}, "values": {"filled_shells": {"Ba 5p": {"electrons_per_atom": 5.9, "centre_eV": -11.24, "lower_mark_eV": -11.5, "upper_mark_eV": -9.8}, "Sn 5s": {"electrons_per_atom": 0.6, "centre_eV": -7.72, "lower_mark_eV": -8.7, "upper_mark_eV": -6.0}, "Sn 5p": {"electrons_per_atom": 0.9, "centre_eV": -5.04, "lower_mark_eV": -7.9, "upper_mark_eV": -2.8}, "V 3d": {"electrons_per_atom": 2.9, "centre_eV": -3.34, "lower_mark_eV": -5.6, "upper_mark_eV": -0.1}, "O 2p": {"electrons_per_atom": 5.2, "centre_eV": -2.92, "lower_mark_eV": -5.9, "upper_mark_eV": -1.5}}, "shares_within_0.3_eV_of_the_valence_band_top_percent": {"V 3d": 60, "O 2p": 35, "Ba 5d": 3, "the rest": 2}, "shares_within_0.3_eV_of_the_conduction_band_bottom_percent": {"V 3d": 76, "O 2p": 19, "Ba 5d": 2, "Sn 5p": 1, "the rest": 2}, "shares_of_the_highest_filled_state_percent": {"V 3d": 56, "O 2p": 40, "Ba 5d": 2, "the rest": 2}, "shares_of_the_lowest_empty_state_percent": {"V 3d": 77, "O 2p": 16, "Ba 5d": 3, "Sn 5p": 1, "the rest": 2}}, "ground_state": {"method": "r²SCAN+U", "program": "our DFT code", "energy_above_hull_meV_per_atom": 60, "magnetic_order": "antiferromagnetic"}, "notes_on_the_results": {"notes": ["The highest energy at which Ba 5p holds most of the states is −10.90 eV, and the next band begins 1.75 eV above that.", "The remaining notes are on the crystal's structure and ground state.", "The crystal's relaxation began in space group P-3m1 with 15 atoms in the primitive cell, and didn't keep that symmetry.", "The electrons with a U may settle in several states, and this is the lowest that a search found in this cell."]}, "run_times": {"this_property": ["Our DFT code, r²SCAN+U single point with density of states, 2 runs (30 atoms, 60 k-points, 480-point k-mesh for the density of states, spin-polarised): 4.2 to 9.5 min each on 16 vCPUs.", "Of these, the runs added for the analysis of the shells (methods run: r²SCAN+U) used 2.5 vCPU-hours.", "Of these, the runs added for the analysis of the band edges (methods run: r²SCAN+U) used 68 vCPU-minutes.", "A calculation may also rest on runs that weren't added for it."]}}